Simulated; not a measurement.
{"formula": "TlCoCl3", "space_group": "P6_3/mmc", "property": "lattice thermal conductivity", "of": {"temperature_K": 300}, "method": {"name": "harmonic phonons by finite displacements in r²SCAN+U", "program": "Our DFT code for the forces and phonopy 4.13 for the interpolation, with our own scripts for the force constants and sums", "known_error": "In our tests of r²SCAN, 11 of 136 crystals with a measured structure had an imaginary mode, and in 7 crystals whose lowest mode was at 20i to 73i cm⁻¹, VASP's lay within 9 cm⁻¹ of it."}, "notes": ["Its magnetic state has less symmetry than its space group, as has any distortion that comes with it, which can split modes, and where it makes two kinds of one named point, the softer is listed.", "The vibrations are calculated without spin–orbit coupling, which can shift them with such heavy atoms.", "The remaining notes are on the crystal's structure and ground state.", "A real form can lie above another if it is made at high pressure or temperature. DFT can also misrank two forms, as r²SCAN puts rutile above anatase, and hcp Co above bcc.", "In our tests on five chlorides and bromides, the gap in r²SCAN with a U was up to 1.5 eV too narrow.", "r²SCAN+U can choose the wrong magnetic order, or give one to a crystal that really has none."], "values": {"conductivity_W_per_m_K": null}, "structure": {"cell": {"a": 6.941, "c": 5.931}, "sites": [["Tl", "2c", "1/3", "2/3", 0.25], ["Co", "2a", 0, 0, 0], ["Cl", "6h", 0.8379, 0.6758, 0.25]], "relaxed_in": "r²SCAN+U (U = 2.3 eV on Co)", "starting_structure": "a calculated one from the Materials Project"}, "ground_state": {"method": "r²SCAN+U", "program": "our DFT code", "energy_above_hull_meV_per_atom": 14, "magnetic_order": "antiferromagnetic"}, "notes_on_the_results": {"notes": ["No conductivity was calculated, since the Boltzmann equation needs every phonon to be real.", "There are imaginary modes at 2 of the 6 wavevectors that were calculated. The lowest calculated mode is 16i cm⁻¹ at M. It has 67% of its kinetic energy on Cl and 32% on Co, and moves the atoms mostly along c. So the crystal would probably distort at 0 K, unless zero-point motion prevents it. Heat can make such a structure stable, which harmonic phonons can't show.", "The remaining notes are on the crystal's structure and ground state.", "The crystal lies 14 meV per atom above another structure of this formula, one from the Materials Project in space group Pbca."]}, "run_times": {"this_property": ["Our DFT code, r²SCAN+U single point (20 atoms, 32 k-points, spin-polarised): 45 s on 4 vCPUs (AMD EPYC).", "Our DFT code, r²SCAN+U single point, 47 runs (spin-polarised): from 20 s (20 atoms, 32 k-points) to 68 s (40 atoms, 16 k-points) on 16 vCPUs (AMD EPYC), summing to 36 min.", "Our DFT code, PBEsol+U single point, 6 runs (20 atoms, spin-polarised): from 13 s (18 k-points, light settings) to 38 s (24 k-points) on 4 vCPUs (AMD EPYC), summing to 2.1 min.", "Our DFT code, PBEsol+U search for the lowest filling of the orbitals, 3 runs (20 atoms, 8 k-points, spin-polarised, light settings): 19 s to 3.9 min each on 4 vCPUs (AMD EPYC), summing to 6.7 min.", "Our DFT code, PBEsol+U relaxation, 4 runs (20 atoms, spin-polarised): from 12 s (24 k-points, 2 steps) to 27 s (100 k-points, 2 steps) on 16 vCPUs (AMD EPYC), summing to 74 s.", "Our DFT code, PBEsol+U single point with band energies, 2 runs (20 atoms, 100 k-points, spin-polarised): 28 s (bands at 32 k-points) and 39 s (bands at 75 k-points) on 16 vCPUs (AMD EPYC).", "Our DFT code, PBEsol+U DFPT permittivity and Born charges with their ground state (20 atoms, 36 k-points, further k-points of its own for the field's response, spin-polarised): 3.2 min on 16 vCPUs (AMD EPYC).", "phonopy, phonon spectrum and thermal properties from given force constants (10 atoms): 1 s on 4 vCPUs (AMD EPYC).", "phonopy, phonon density of states from given force constants (10 atoms): 1 s on 4 vCPUs (AMD EPYC).", "Together these used 12 vCPU-hours."]}}